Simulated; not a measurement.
{"formula": "Cs8Bi2Te", "space_group": "Immm", "property": "electric field gradients and quadrupole couplings", "method": {"name": "r²SCAN+rVV10", "program": "dft", "known_error": "In our tests on 74 crystals, 83 quadrupole couplings of various elements lay typically 10% from the measured ones, and within 25% four times in five, though small ones can be far off."}, "notes": ["The gradients are for atoms at rest. Vzz is the tensor's principal value of largest size. A coupling is the size of eQVzz/h, for the isotope's tabulated quadrupole moment Q (Stone, IAEA, INDC(NDS)-0833, 2021, and for Bi arXiv:2503.19488). A site's number counts its element's sites in the structure's order. The gradients are calculated with harder PAW data than usual, which can change the gradients at elements other than Bi by about a tenth.", "Spin–orbit coupling is left out, which can move the gradients at and beside Bi and Te. In our tests it moved some heavy elements' by next to nothing, and Bi's in Bi₂Se₃ by over half.", "The remaining notes are on the crystal's structure and ground state.", "The ground state's two gaps alone don't show whether spin–orbit coupling has inverted the bands.", "Without spin–orbit coupling, the gap in r²SCAN+rVV10 of a compound of Pb, Bi or Po can be far wider than the real one, as it is in PbTe and Bi₂Te₃.", "With spin–orbit coupling a gap in r²SCAN+rVV10 is usually too narrow, unless the bands are inverted, so it needn't be nearer the real one than the gap without."], "structure": {"cell": {"a": 6.407, "b": 9.148, "c": 19.274}, "sites": [["Cs", "4g", 0, 0.2711, 0], ["Cs", "4i", 0, 0, 0.1797], ["Cs", "8l", 0, 0.2353, 0.3493], ["Bi", "4j", 0.5, 0, 0.319], ["Te", "2b", 0, 0.5, 0.5]], "relaxed_in": "r²SCAN+rVV10", "starting_structure": "a calculated one from the Alexandria database"}, "values": {"sites": {"Cs1": {"Vzz_1e21_V_per_m2": -2.09, "asymmetry": 0.54, "isotope": "133Cs", "quadrupole_coupling_size_MHz": 0.173, "highest_NQR_line_MHz": 0.036}, "Cs2": {"Vzz_1e21_V_per_m2": 3.07, "asymmetry": 0.47, "isotope": "133Cs", "quadrupole_coupling_size_MHz": 0.255, "highest_NQR_line_MHz": 0.053}, "Cs3": {"Vzz_1e21_V_per_m2": 1.67, "asymmetry": 0.39, "isotope": "133Cs", "quadrupole_coupling_size_MHz": 0.139, "highest_NQR_line_MHz": 0.029}, "Bi": {"Vzz_1e21_V_per_m2": -12.4, "asymmetry": 0.13, "Vzz_axis": "along a", "isotope": "209Bi", "quadrupole_coupling_size_MHz": 127, "highest_NQR_line_MHz": 21.1}, "Te": {"Vzz_1e21_V_per_m2": 8.82, "asymmetry": 0.03}}}, "ground_state": {"method": "r²SCAN+rVV10", "program": "dft", "energy_above_hull_meV_per_atom": 5, "magnetic_order": "none"}, "notes_on_the_results": {"notes": ["By Löwdin's projections, Bi's p orbital along the axis of Vzz holds 1.29 electrons, and the two across it 1.29 each on average. These counts move charge from anions to cations, so they compare only between sites with like neighbours, and to about 0.03 electron. In our tests an imbalance of under 0.2 electron followed the gradient poorly."]}, "run_times": {"this_property": ["r²SCAN+rVV10 single point with electric field gradients (11 atoms, 64 k-points, 800 eV cutoff): 78 s on 4 vCPUs (AMD EPYC).", "r²SCAN+rVV10 single point (11 atoms, 64 k-points): 54 s on 4 vCPUs (Intel Xeon).", "Together these used 8.8 vCPU-minutes."]}}